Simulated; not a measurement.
{"formula": "Pt3Bi2S2", "space_group": "I2_13", "property": "Seebeck coefficient against doping and temperature", "of": {"carriers": "holes"}, "method": {"name": "Boltzmann equation at a constant relaxation time, on r²SCAN's bands with spin–orbit coupling", "program": "The DFT code and BoltzTraP2 26.3.1", "known_error": "In our tests on six undoped semimetals at 300 K, it had the wrong sign in four, and missed the measured coefficients by 9 to 177 μV/K. In later tests with the DFT code on ScAs and WSi₂, whose bands overlap by over 1 eV, it had the right signs, and missed their small coefficients by up to 7 μV/K. Our only test on a doped crystal whose bands overlap by over 0.1 eV in r²SCAN was Cu₃SbSe₄, which is really a semiconductor, and there it missed measured coefficients by up to 340 μV/K."}, "notes": ["Each mass is that of one parabolic band with as many holes and the same conductivity or Seebeck coefficient. Those are of the holes alone, and count the undoped crystal's own among them.", "While one sign of carrier conducts, the coefficient depends on how the relaxation time changes with energy, and not on its length. The second set of values has scattering in proportion to the density of states, which in doped crystals missed measurements by more, nearly always falling short, and sometimes had the wrong sign. Among undoped semimetals it had the measured sign in CoSi, NbP, NbAs, TaAs and ScAs, but on r²SCAN's bands not in Fe₂VAl.", "Doping only moves the Fermi level in the static crystal's bands, which is crude at 10²¹ per cm³. Phonon drag and polarons are left out, and whether the crystal can be so doped or so heated isn't calculated."], "caution": "Some of these results are doubtful; see the notes after them.", "structure": {"cell": {"a": 8.495}, "sites": [["Pt", "12b", 0.2916, 0, 0.25], ["Bi", "8a", 0.0087, 0.0087, 0.0087], ["S", "8a", 0.273, 0.273, 0.273]], "relaxed_in": "r²SCAN", "starting_structure": "a measured one from the Crystallography Open Database"}, "values": {"net_doping_per_cm3": [1e+18, 1e+19, 1e+20, 1e+21], "seebeck_coefficient_microvolt_per_K": {"300 K": [-11, -11, -11, -5], "600 K": [-14, -14, -14, -8], "900 K": [-13, -13, -14, -11]}, "seebeck_coefficient_with_scattering_by_density_of_states_microvolt_per_K": {"300 K": [16, 16, 14, -2], "600 K": [11, 11, 10, -8], "900 K": [1, 1, 0, -14]}, "conductivity_over_relaxation_time_1e18_per_ohm_m_s": {"300 K": [130, 130, 130, 110], "600 K": [130, 130, 130, 120], "900 K": [130, 130, 130, 120]}, "undoped_seebeck_coefficient_microvolt_per_K": {"300 K": -11, "600 K": -14, "900 K": -13}, "undoped_seebeck_coefficient_with_scattering_by_density_of_states_microvolt_per_K": {"300 K": 16, "600 K": 11, "900 K": 1}, "undoped_conductivity_over_relaxation_time_1e18_per_ohm_m_s": {"300 K": 130, "600 K": 130, "900 K": 130}, "undoped_carriers_of_each_sign_per_cm3": {"300 K": 1.1e+21, "600 K": 1.2e+21, "900 K": 1.3e+21}, "fermi_level_below_the_valence_band_top_eV": {"300 K": [1.26, 1.26, 1.27, 1.37], "600 K": [1.27, 1.27, 1.28, 1.37], "900 K": [1.27, 1.27, 1.28, 1.37]}, "conductivity_mass_in_electron_masses": {"300 K": [0.44, 0.44, 0.44, 0.5], "600 K": [0.46, 0.46, 0.46, 0.53], "900 K": [0.5, 0.5, 0.5, 0.58]}, "seebeck_mass_in_electron_masses": {"300 K": [0.41, 0.41, 0.41, 0.48], "600 K": [0.44, 0.44, 0.45, 0.49], "900 K": [0.45, 0.45, 0.46, 0.45]}, "overlap_of_these_bands_eV": 1.78}, "ground_state": {"method": "r²SCAN", "program": "dft", "energy_above_hull_meV_per_atom": 51, "magnetic_order": "none"}, "notes_on_the_results": {"notes": ["The undoped crystal's own electrons and holes change the coefficient by 10 μV/K or more up to 10²¹ per cm³ at 300 K, up to 10²¹ at 600 K and up to 10²¹ at 900 K, and the second set's often at heavier doping and lower temperature too. Those values, of which some even have their sign reversed, hang on the overlap, and on giving electrons and holes the same relaxation time. r²SCAN can close a real gap.", "The bands have an overlap of 1.78 eV, against an overlap of 1.59 eV without spin–orbit coupling. A narrow gap or an overlap can change much with the method, and these results with it.", "Within 0.3 eV of their top, the valence bands have maxima at Γ (one valley).", "BoltzTraP2 interpolated the bands from 579 k-points that symmetry leaves distinct, and misses further points in and around the overlap by about 2 meV.", "If the real crystal has a gap, even HSE06 may leave it too narrow or closed, since the structure was relaxed without one, which can move the bonds that set it.", "The undoped values hang on the overlap, and the coefficient above all on the assumption that electrons and holes have the same relaxation time. At 300, 600 and 900 K the two sets disagree even in its sign, so the bands alone don't settle it.", "No doping that was calculated gives the coefficient the carriers' own sign, so they have no power factor.", "The remaining notes are on the crystal's structure and ground state.", "Learned potentials relaxed some other structures of this formula and put them higher, and DFT didn't calculate them, so one may still be lower.", "Spin–orbit coupling takes the ground state's density of states at the Fermi level from 0.19 to 0.25 per eV per atom."]}, "run_times": {"this_property": ["r²SCAN+SOC single point with band energies, 6 runs (14 atoms, 6×6×6 k-mesh): from 23 s (bands at 11 k-points) to 2.1 min (bands at 133 k-points) on 16 vCPUs (AMD EPYC), summing to 8.7 min.", "BoltzTraP2, band interpolation and Boltzmann transport (14 atoms, 34 bands, 579 irreducible k-points): 17 s on 4 vCPUs (AMD EPYC).", "BoltzTraP2, band interpolation and search for valleys (14 atoms, 34 bands, 579 irreducible k-points): 9 s on 4 vCPUs (AMD EPYC).", "Together these used 2.3 vCPU-hours."]}}